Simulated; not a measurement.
{"formula": "Ba2MgMo4(P2O7)4", "space_group": "P1", "property": "refractive index and optical absorption", "method": {"name": "r²SCAN+U by independent particles, moved to HSE06's gap, without excitons, local fields, phonons or spin–orbit coupling", "program": "dft", "known_error": "We have no test on magnets, and in our tests on 54 other crystals with direct gaps over 1.2 eV, it missed the refractive index measured below the gap by 3% on average."}, "notes": ["In a magnet one shift for all transitions is crude, and those within an ion's own shell, which colour many such crystals, are missing.", "The onsets share the error of HSE06's gap. In our one test on a magnet of a 4d or 5d metal HSE06's gap was about 2 eV wider than the measured one, and in 44 magnetic insulators of 3d metals it missed by 0.7 eV on average.", "The remaining notes are on the crystal's structure and ground state.", "The gap in r²SCAN+U may be too narrow, but a U on Mo or W can also open a gap in a crystal that is really a metal.", "r²SCAN+U can choose the wrong magnetic order, or give one to a crystal that really has none."], "caution": "Some of these results are doubtful; see the notes after them.", "values": {"refractive_index_at_long_wavelengths": 1.75, "electronic_permittivity": 3.07, "refractive_index_at_589_nm": 1.78, "refractive_index_at_589_nm_by_polarisation": {"at 47° from c": 1.76, "at 39° from b": 1.78, "at 38° from a": 1.81}, "birefringence_at_long_wavelengths": 0.035, "birefringence_at_589_nm": 0.047, "abbe_number": 30, "onset_of_direct_absorption_at_1_per_μm_eV": 2.93, "onset_above_band_gap_eV": 0.16, "onset_of_direct_absorption_at_10_per_μm_eV": 5.64, "direct_absorption_at_589_nm_per_μm": 0, "efficiency_of_an_ideal_solar_cell_0.5_μm_thick_by_direct_absorption_percent": 3.0}, "structure": {"cell": {"a": 7.927, "b": 7.99, "c": 10.028, "alpha": 75.96, "beta": 77.59, "gamma": 83.71}, "sites": [["Ba", "1a", 0.0048, -0.01, 0.0119], ["Ba", "1a", 0.4876, 0.4973, 0.5512], ["Mg", "1a", 0.1028, 0.9001, 0.4397], ["Mo", "1a", 0.0041, 0.4783, 0.512], ["Mo", "1a", 0.0073, 0.4811, 0.0274], ["Mo", "1a", 0.4702, 0.0354, 0.2662], ["Mo", "1a", 0.5506, 0.9215, 0.782], ["P", "1a", 0.1967, 0.7777, 0.7352], ["P", "1a", 0.2742, 0.1257, 0.5874], ["P", "1a", 0.2959, 0.6851, 0.2322], ["P", "1a", 0.3635, 0.2203, 0.9583], ["P", "1a", 0.6548, 0.7469, 0.0897], ["P", "1a", 0.7274, 0.2706, 0.8088], ["P", "1a", 0.7572, 0.8614, 0.4764], ["P", "1a", 0.7956, 0.2375, 0.3173], ["O", "1a", 0.0624, 0.718, 0.8638], ["O", "1a", 0.1606, 0.9886, 0.7087], ["O", "1a", 0.173, 0.7327, 0.6015], ["O", "1a", 0.1904, 0.2986, 0.6059], ["O", "1a", 0.1994, 0.3187, 0.9212], ["O", "1a", 0.2159, 0.6947, 0.1102], ["O", "1a", 0.2424, 0.5487, 0.3656], ["O", "1a", 0.2597, 0.0824, 0.4483], ["O", "1a", 0.273, 0.8664, 0.2727], ["O", "1a", 0.3705, 0.04, 0.9281], ["O", "1a", 0.3764, 0.2145, 0.1078], ["O", "1a", 0.3839, 0.7403, 0.7513], ["O", "1a", 0.4589, 0.109, 0.6106], ["O", "1a", 0.5031, 0.6457, 0.2048], ["O", "1a", 0.519, 0.3234, 0.8503], ["O", "1a", 0.5973, 0.8548, 0.4184], ["O", "1a", 0.6293, 0.7405, 0.9468], ["O", "1a", 0.6222, 0.2166, 0.2854], ["O", "1a", 0.6435, 0.9321, 0.1132], ["O", "1a", 0.7294, 0.8152, 0.6334], ["O", "1a", 0.7373, 0.0861, 0.7871], ["O", "1a", 0.772, 0.4047, 0.6713], ["O", "1a", 0.7843, 0.3731, 0.3989], ["O", "1a", 0.8231, 0.6584, 0.1243], ["O", "1a", 0.8198, 0.2792, 0.9214], ["O", "1a", 0.8442, 0.0476, 0.4238], ["O", "1a", 0.914, 0.7512, 0.4178], ["O", "1a", 0.9457, 0.2418, 0.1935]], "relaxed_in": "r²SCAN+U (U = 2.7 eV on Mo)", "starting_structure": "a calculated one from the Materials Project"}, "ground_state": {"method": "r²SCAN+U", "program": "dft", "energy_above_hull_meV_per_atom": 88, "magnetic_order": "ferrimagnetic", "kind_of_order_is_decided_in_this_method": false}, "notes_on_the_results": {"notes": ["Every transition is moved down by 0.49 eV, which makes the least direct gap 2.77 eV, as in HSE06. That is also its band gap.", "The transition across r²SCAN+U's least direct gap, at Γ, is forbidden or nearly so: its Kane energy 2|p|²/m is under 0.01 eV. No transition at that point up to 3.0 eV higher has a mean Kane energy of 1 eV.", "Some polarisation reaches 1 per μm at 2.91 eV, and each has done so by 3.70 eV. But they don't all reach it at once until 4.31 eV.", "Sunlight (AM1.5G) offers 3.4 mA/cm² above the band gap of 2.77 eV, of which a film 500 nm thick on a mirror, with no reflection at its front, absorbs 1.3. With only the radiative loss of a perfect absorber with that gap, a film's efficiency would be 3.0%.", "HSE06 can hold up moments and open a false gap in a compound of a 4d or 5d metal that is really a metal, as many ruthenates and molybdates are.", "The remaining notes are on the crystal's structure and ground state.", "The lowest calculated mixture of competing phases rests on the fitted energy of Mo, with which that metal's compounds are usually off by 0.1 eV for each of its atoms, and seldom by over 0.3. Alloys and other metal-rich compounds of Mo are left out in r²SCAN+U, and one of them might lower the mixture.", "The magnetic order is undecided, since the lowest states are too close to rank with confidence."]}, "run_times": {"this_property": ["HSE06 single point with band energies (43 atoms, 12 k-points, bands at 6 k-points, spin-polarised): 59 s on 32 vCPUs (AMD EPYC).", "PBEsol+U single point, 2 runs (43 atoms, 6 k-points, spin-polarised): 21 to 30 s each on 4 vCPUs (AMD EPYC).", "PBEsol+U search for the lowest filling of the orbitals (43 atoms, 6 k-points, spin-polarised, light settings): 48 s on 4 vCPUs (AMD EPYC).", "HSE06 single point (43 atoms, 12 k-points, spin-polarised): 41 s on 32 vCPUs (AMD EPYC).", "r²SCAN+U single point with independent-particle optics (43 atoms, 96 k-points, 308 bands, k·p interpolation between the k-points, spin-polarised): 12 min on 16 vCPUs (Intel Xeon).", "r²SCAN+U single point with independent-particle optics (43 atoms, 96 k-points, 1 k-point for the optics, 97 empty bands, spin-polarised): 12 min on 16 vCPUs (Intel Xeon).", "Together these used 7.5 vCPU-hours."]}}